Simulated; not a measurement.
{"formula": "Ba2Pt3AgGe4", "space_group": "P-4m2", "property": "electric field gradients and quadrupole couplings", "method": {"name": "r²SCAN", "program": "our DFT code", "known_error": "In our tests on 74 crystals, 83 quadrupole couplings of various elements lay typically 10% from the measured ones, and within 25% four times in five, though small ones can be far off."}, "notes": ["The gradients are for atoms at rest. Vzz is the tensor's principal value of largest size. A coupling is the size of eQVzz/h, for the isotope's tabulated quadrupole moment Q (Stone, IAEA, INDC(NDS)-0833, 2021). A site's number counts its element's sites in the structure's order. The gradients are calculated with harder PAW data than usual, which can change the gradients at elements other than Pt by about a tenth.", "Spin–orbit coupling is left out, which can move the gradients at and beside Pt. In our tests it moved some heavy elements' by next to nothing, and Bi's in Bi₂Se₃ by over half."], "caution": "Some of these results are doubtful; see the notes after them.", "values": {"sites": {"Ba": {"Vzz_1e21_V_per_m2": 2.43, "asymmetry": 0.88, "isotope": "137Ba", "quadrupole_coupling_size_MHz": 13.8, "highest_NQR_line_MHz": 7.77}, "Ag": {"Vzz_1e21_V_per_m2": 4.83, "asymmetry": 0.0}, "Ge1": {"Vzz_1e21_V_per_m2": -7.4, "asymmetry": 0.0, "isotope": "73Ge", "quadrupole_coupling_size_MHz": 35.1, "highest_NQR_line_MHz": 5.85}, "Ge2": {"Vzz_1e21_V_per_m2": -7.13, "asymmetry": 0.0, "isotope": "73Ge", "quadrupole_coupling_size_MHz": 33.8, "highest_NQR_line_MHz": 5.64}, "Ge3": {"Vzz_1e21_V_per_m2": -1.48, "asymmetry": 0.3, "isotope": "73Ge", "quadrupole_coupling_size_MHz": 7.02, "highest_NQR_line_MHz": 1.16}}}, "structure": {"cell": {"a": 4.563, "c": 10.211}, "sites": [["Ba", "2g", 0, 0.5, 0.2539], ["Pt", "1a", 0, 0, 0], ["Pt", "2g", 0, 0.5, 0.6161], ["Ag", "1b", 0.5, 0.5, 0], ["Ge", "1c", 0.5, 0.5, 0.5], ["Ge", "1d", 0, 0, 0.5], ["Ge", "2g", 0, 0.5, 0.8707]], "relaxed_in": "r²SCAN", "starting_structure": "a calculated one from the Alexandria database"}, "ground_state": {"method": "r²SCAN", "program": "our DFT code", "energy_above_hull_meV_per_atom": 60, "magnetic_order": "none"}, "notes_on_the_results": {"notes": ["At Pt2, a coarser mesh of k-points changes the gradient by 21%.", "By Löwdin's projections, Pt1's d orbitals hold 9.04 electrons, and dxy + dx²−y² − (dxz + dyz)/2 − dz² is −0.04, with z along the axis of Vzz; Pt2's d orbitals hold 8.95 electrons, and dxy + dx²−y² − (dxz + dyz)/2 − dz² is +0.05, with z along the axis of Vzz. These counts move charge from anions to cations, so they compare only between sites with like neighbours, and to about 0.03 electron. A positive imbalance makes Vzz more positive, but uneven p orbitals, which aren't counted, often outweigh it.", "The gradient at Pt1 and Pt2 is what is left of large parts that cancel. In our repeats of gradients over 0.3 × 10²¹ V/m² that passed our other checks, our DFT code's and VASP's sizes differed by over a quarter at 3 of 36 sites of Pd and 12 of 55 of Pt.", "At Ba, Ag, Ge1, Ge2 and Ge3, a coarser mesh of k-points may change the gradient by up to a quarter, or by 0.04 × 10²¹ V/m² where it is small.", "Where the asymmetry is near 1, Vzz's sign and axis say little."]}, "run_times": {"this_property": ["Our DFT code, r²SCAN single point with electric field gradients, 2 runs (10 atoms, 800 eV cutoff): 43 s (968 k-points) and 73 s (1,960 k-points) on 16 vCPUs (AMD EPYC).", "Our DFT code, r²SCAN single point (10 atoms, 432 k-points): 47 s on 4 vCPUs (AMD EPYC).", "Together these used 34 vCPU-minutes."]}}